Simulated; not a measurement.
{"formula": "AgPbBiBr6", "space_group": "P-31c", "property": "Bader charges", "method": {"name": "r²SCAN+rVV10, with Bader's analysis of the density", "program": "our DFT code", "known_error": "In our tests on over 100 crystals, our DFT code's and VASP's mean charges of an element differed by 0.01 e in the median, and by about 0.3 e at most, in perchlorates, where our DFT code's match a calculation with all the electrons."}, "notes": ["A Bader charge is not an oxidation state: in a salt it's usually smaller, and in an alloy it also counts how the atoms share the space.", "Our own script averages the atoms' charges, and gives any maximum of the density on a bond between two like atoms of a non-metal or metalloid to those atoms.", "The values leave out spin–orbit coupling.", "The remaining notes are on the crystal's structure and ground state.", "r²SCAN+rVV10 puts Cu's and Ag's filled d levels too high, so such a compound's gap is typically 1 to 2 eV too narrow, and can close.", "With spin–orbit coupling a gap in r²SCAN+rVV10 is usually too narrow, so it needn't be nearer the real one than the gap without."], "values": {"mean_charges_e": {"Ag": 0.54, "Pb": 1.23, "Bi": 1.54, "Br": -0.55}, "mean_basin_volumes_Å3": {"Ag": 19.7, "Pb": 25.7, "Bi": 22.0, "Br": 37.6}}, "structure": {"cell": {"a": 7.204, "c": 13.144}, "sites": [["Ag", "2c", "1/3", "2/3", 0.25], ["Pb", "2b", 0, 0, 0], ["Bi", "2d", "2/3", "1/3", 0.25], ["Br", "12i", 0.0028, 0.3527, 0.1256]], "relaxed_in": "r²SCAN+rVV10", "starting_structure": "a calculated one from the Alexandria database"}, "ground_state": {"method": "r²SCAN+rVV10", "program": "our DFT code", "energy_above_hull_meV_per_atom": 25, "magnetic_order": "none"}, "run_times": {"this_property": ["Our DFT code, r²SCAN+rVV10 single point with Bader charges (18 atoms, 75 k-points): 12 s on 16 vCPUs (Intel Xeon)."]}}